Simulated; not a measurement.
{"formula": "Cu2InGaSe4", "space_group": "I-4", "property": "infrared spectrum", "method": {"name": "r²SCAN, from the harmonic vibrations at Γ and the Born charges", "program": "dft", "known_error": "In our tests of r²SCAN on 200 measured infrared and Raman lines of 41 crystals, half of the frequencies were within 1.6% and nine in ten within 7%, soft ones worst, but no intensity was compared with a measurement."}, "notes": ["By symmetry, the optical modes are 3A, seen in Raman spectra alone; and 6B + 6E, seen in both Raman and infrared spectra.", "The lines are at their harmonic, transverse frequencies. Stability away from Γ wasn't calculated. Only some are described one by one, mostly the strongest. Intensities are areas, averaged over directions and for a mole of the formula as it's written. A relative one has the largest as 100. Brackets give the direction of the field that is absorbed. Only the main shares of the kinetic energy are given. A line with no motion named may still stretch bonds.", "The remaining notes are on the crystal's structure and ground state.", "r²SCAN puts Cu's and Ag's filled d levels too high, so such a compound's gap is typically 0.6 to 1.1 eV too narrow, and can close."], "caution": "Some of these results are doubtful; see the notes after them.", "structure": {"cell": {"a": 5.702, "c": 11.4}, "sites": [["Cu", "2a", 0, 0, 0], ["Cu", "2c", 0, 0.5, 0.25], ["In", "2b", 0, 0, 0.5], ["Ga", "2d", 0, 0.5, 0.75], ["Se", "8g", 0.2337, 0.2356, 0.1309]], "relaxed_in": "r²SCAN", "starting_structure": "a calculated one from the Materials Project"}, "values": {"infrared_active_lines": 12, "strongest_line_cm-1": null}, "ground_state": {"method": "r²SCAN", "program": "dft", "energy_above_hull_meV_per_atom": 4, "magnetic_order": "none"}, "notes_on_the_results": {"notes": ["The response to a field didn't converge with the k-points. The DFT code puts the error of ε∞ at 4.7. So the spectrum's numbers are only as calculated, and none but the number of lines counts as a value.", "Of the other modes, the infrared spectrum allows those at 73, 83, 86 and 161 cm⁻¹, and forbids those at 174, 177 and 194 cm⁻¹.", "The second strongest line, at 208 cm⁻¹, is 82% as strong as the strongest, so a small error could make them change places.", "The Born charges, as means over directions and each element's atoms, are 1.00 for Cu, 2.90 for In, 2.66 for Ga and −1.89 for Se.", "The highest longitudinal wave lies at 244 cm⁻¹."]}, "run_times": {"this_property": ["r²SCAN DFPT Γ-point phonons, permittivity and Born charges with their ground state (8 atoms, 200 k-points, 800-point k-mesh for the field's response in a reduced basis): 2.9 min on one H100 GPU.", "r²SCAN DFPT permittivity and Born charges with their ground state (8 atoms, 864 k-points, 2,304-point k-mesh for the field's response in a reduced basis): 8.1 min on 32 vCPUs (AMD EPYC).", "Together these used 4.3 vCPU-hours and 2.9 min of an H100."]}}